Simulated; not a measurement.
{"material": "ZrNCl on HfSeS", "family": "stacked monolayers of unlike semiconductors", "design": {"first": "HfSeS", "second": "ZrNCl"}, "what": "The band offsets of one monolayer on another. The barrier for an electron is the second sheet's conduction edge less the first's, and for a hole the first's valence edge less the second's. Where a sheet's two faces are of different elements, the one named last faces the other sheet. A polar sheet's free structure may be given either way up. No sheet's stability was tested. Structures are Cartesian, in Å.", "method": "Each free sheet is relaxed in r²SCAN+rVV10 within its structure type, after a rough relaxation in PBEsol. Its band edges against the vacuum are HSE06's, with r²SCAN's shift by spin–orbit coupling. A slightly strained common cell, relaxed in r²SCAN+rVV10, adds the dipole that joining makes. It stands for a twisted or incommensurate stack, on which the spacing and binding depend. The sheets' mixing of states and screening of each other are left out, as are excitons, and an alloy is one ordered cell. All is in VASP, without spin polarisation.", "check_against_measurements": {"summary": "No barrier for electrons was scored against a measurement in this family. Five between dichalcogenides of Mo, W or Pt were missed by 0.07 eV on average (Baranowski 2017, Li 2021, Catanzaro 2023, Zhao 2024, Zhang 2025). The one that was found for another sheet, from MoS₂ into BN, is converted from two measurements for holes that disagree (Xing 2020, Huberich 2026), and the calculation is 1.3 eV under their mean. The barrier for holes failed its check, mostly through doubtful measurements that it missed by up to 2.8 eV, as from WSe₂ into SnS₂ (Zribi 2019). It was 0.4 to 0.5 eV too small into BN from three dichalcogenides (Ulstrup 2019, Sushko 2020, Magorrian 2022), and 0.4 too large from MoSe₂ into PbI₂ (Xiao 2020). From WS₂ into GaS it is 0.97 eV, against 0.58 for stoichiometric GaS and 0.92 for a sulphur-poor film (Lu 2021). The least change below is a guess from those misses. No binding energy was checked.", "properties": {"barrier for electrons": {"bar": "unchecked", "least_change_taken_as_resolved": "0.6 eV"}}, "failed": {"barrier for holes": "an error in a change of 1.12 eV, against a bar of 0.35 and 1.07 for predicting no change, mostly through three doubtful measurements among nine"}}, "caution": "Some of these results are doubtful; see the notes after them.", "first": {"name": "HfSeS", "formula": "HfSeS", "structure_type": "octahedra, like CdI₂", "edges_against_the_facing_vacuum_eV": {"r2SCAN": {"valence": -6.076, "conduction": -4.917}, "HSE06": {"valence": -6.325, "conduction": -4.769}, "HSE06_with_spin_orbit_shift": {"valence": -6.178, "conduction": -4.767}}, "edges_in_this_cell's_zone": ["Γ", "M"], "gap_eV": 1.411, "least_direct_gap_eV": 2.289, "vacuum_rise_from_far_to_facing_side_eV": -0.069, "before_relaxing": {"symbols": ["S", "Hf", "Se"], "cell": [[3.6465, 0.0, 0.0], [-1.82325, 3.157962, 0.0], [0.0, 0.0, 17.129279]], "positions": [[-0.0, 2.105308, 7.0], [0.0, 0.0, 8.438812], [1.82325, 1.052654, 10.129279]]}, "relaxed": {"symbols": ["S", "Hf", "Se"], "cell": [[3.689182, 0.0, 0.0], [-1.844591, 3.194925, 0.0], [0.0, 0.0, 16.992775]], "positions": [[-0.0, 2.12995, 7.0], [-0.0, 0.0, 8.385896], [1.844591, 1.064975, 9.992775]]}}, "second": {"name": "ZrNCl", "formula": "ZrNCl", "structure_type": "like β-ZrNCl", "edges_against_the_facing_vacuum_eV": {"r2SCAN": {"valence": -6.923, "conduction": -4.716}, "HSE06": {"valence": -7.365, "conduction": -4.481}, "HSE06_with_spin_orbit_shift": {"valence": -7.365, "conduction": -4.483}}, "edges_in_this_cell's_zone": ["Γ", "K"], "gap_eV": 2.881, "least_direct_gap_eV": 3.187, "vacuum_rise_from_far_to_facing_side_eV": -0.0, "before_relaxing": {"symbols": ["Cl", "Zr", "N", "N", "Zr", "Cl"], "cell": [[3.62, 0.0, 0.0], [-1.81, 3.135012, 0.0], [0.0, 0.0, 20.143708]], "positions": [[1.81, 1.045004, 7.0], [0.0, 0.0, 8.771854], [-0.0, 2.090008, 9.221854], [0.0, 0.0, 10.921854], [-0.0, 2.090008, 11.371854], [1.81, 1.045004, 13.143708]]}, "relaxed": {"symbols": ["Cl", "Zr", "N", "N", "Zr", "Cl"], "cell": [[3.605669, 0.0, 0.0], [-1.802835, 3.122601, 0.0], [0.0, 0.0, 20.232315]], "positions": [[1.802835, 1.040867, 7.0], [0.0, -0.0, 8.803427], [0.0, 2.081734, 9.259078], [0.0, -0.0, 10.973237], [0.0, 2.081734, 11.428889], [1.802835, 1.040867, 13.232315]]}}, "alignment": "type I, with both carriers lowest in HfSeS", "barriers_from_first_into_second_eV": {"electron": 0.223, "hole": 1.247}, "stack": {"principal_strains": [[-0.0113, -0.0113], [0.0116, 0.0116]], "spacing_A": 3.347, "rigid_binding_meV_per_A2": 12.83, "rise_of_second_sheet_by_the_dipole_eV": -0.06, "before_relaxing": {"symbols": ["S", "Hf", "Se", "S", "Hf", "Se", "S", "Hf", "Se", "S", "Hf", "Se", "S", "Hf", "Se", "S", "Hf", "Se", "S", "Hf", "Se", "Cl", "Zr", "N", "N", "Zr", "Cl", "Cl", "Zr", "N", "N", "Zr", "Cl", "Cl", "Zr", "N", "N", "Zr", "Cl", "Cl", "Zr", "N", "N", "Zr", "Cl", "Cl", "Zr", "N", "N", "Zr", "Cl", "Cl", "Zr", "N", "N", "Zr", "Cl", "Cl", "Zr", "N", "N", "Zr", "Cl"], "cell": [[9.650813, 0.0, 0.0], [4.825406, 8.357849, 0.0], [0.0, 0.0, 26.56409]], "positions": [[9.650813, 5.571899, 9.992775], [8.272125, 7.163871, 8.606879], [7.582782, 5.173907, 7.0], [3.446719, 4.377921, 9.992775], [11.718844, 5.969892, 8.606879], [11.029501, 3.979928, 7.0], [6.893438, 3.183942, 9.992775], [5.51475, 4.775914, 8.606879], [4.825407, 2.78595, 7.0], [10.340157, 1.989964, 9.992775], [8.961469, 3.581935, 8.606879], [8.272126, 1.591971, 7.0], [4.136063, 0.795986, 9.992775], [2.757375, 2.387957, 8.606879], [2.068031, 0.397993, 7.0], [12.408188, 7.959856, 9.992775], [6.204094, 1.193978, 8.606879], [10.340157, 7.561863, 7.0], [6.204094, 6.765878, 9.992775], [0.0, 0.0, 8.606879], [4.136063, 6.367885, 7.0], [9.960812, 5.741899, 19.56409], [11.339501, 7.333871, 17.760663], [12.028844, 5.343906, 17.305012], [11.339501, 7.333871, 15.590853], [12.028844, 5.343906, 15.135201], [9.960812, 5.741899, 13.331775], [6.514093, 4.547921, 19.56409], [7.892782, 6.139892, 17.760663], [8.582125, 4.149928, 17.305012], [7.892782, 6.139892, 15.590853], [8.582125, 4.149928, 15.135201], [6.514093, 4.547921, 13.331775], [9.271469, 2.159964, 19.56409], [10.650157, 3.751935, 17.760663], [1.688687, 1.761971, 17.305012], [10.650157, 3.751935, 15.590853], [1.688687, 1.761971, 15.135201], [9.271469, 2.159964, 13.331775], [3.067375, 3.353942, 19.56409], [4.446063, 4.945914, 17.760663], [5.135406, 2.95595, 17.305012], [4.446063, 4.945914, 15.590853], [5.135406, 2.95595, 15.135201], [3.067375, 3.353942, 13.331775], [5.82475, 0.965985, 19.56409], [7.203438, 2.557957, 17.760663], [7.892781, 0.567993, 17.305012], [7.203438, 2.557957, 15.590853], [7.892781, 0.567993, 15.135201], [5.82475, 0.965985, 13.331775], [7.203437, 8.129856, 19.56409], [3.756719, 1.363978, 17.760663], [9.271469, 7.731863, 17.305012], [3.756719, 1.363978, 15.590853], [9.271469, 7.731863, 15.135201], [7.203437, 8.129856, 13.331775], [13.407531, 6.935878, 19.56409], [0.31, 0.17, 17.760663], [5.82475, 6.537885, 17.305012], [0.31, 0.17, 15.590853], [5.82475, 6.537885, 15.135201], [13.407531, 6.935878, 13.331775]]}, "relaxed": {"symbols": ["S", "Hf", "Se", "S", "Hf", "Se", "S", "Hf", "Se", "S", "Hf", "Se", "S", "Hf", "Se", "S", "Hf", "Se", "S", "Hf", "Se", "Cl", "Zr", "N", "N", "Zr", "Cl", "Cl", "Zr", "N", "N", "Zr", "Cl", "Cl", "Zr", "N", "N", "Zr", "Cl", "Cl", "Zr", "N", "N", "Zr", "Cl", "Cl", "Zr", "N", "N", "Zr", "Cl", "Cl", "Zr", "N", "N", "Zr", "Cl", "Cl", "Zr", "N", "N", "Zr", "Cl"], "cell": [[9.650813, 0.0, 0.0], [4.825406, 8.357849, 0.0], [0.0, 0.0, 26.546448]], "positions": [[9.646819, 5.569625, 10.019319], [8.268997, 7.164442, 8.625024], [7.581197, 5.172668, 7.000094], [3.446817, 4.383617, 10.026004], [11.718765, 5.972335, 8.623141], [11.031205, 3.980382, 7.0], [6.895163, 3.181501, 10.030494], [5.515357, 4.776324, 8.626292], [4.825724, 2.786118, 7.002585], [10.347008, 1.988866, 10.028785], [8.961634, 3.579398, 8.622479], [8.272213, 1.589676, 7.00147], [4.134729, 0.794893, 10.032909], [2.758738, 2.387947, 8.624939], [2.066583, 0.397863, 7.001422], [12.405836, 7.964176, 10.032874], [6.203392, 1.194072, 8.625923], [10.337919, 7.563638, 7.000522], [6.200257, 6.762973, 10.03584], [-0.000165, -0.000668, 8.628372], [4.137449, 6.369749, 7.001376], [9.961053, 5.741413, 19.544547], [11.341133, 7.335103, 17.756987], [12.029975, 5.344609, 17.313334], [11.341363, 7.335442, 15.607588], [12.029899, 5.343333, 15.165355], [9.968035, 5.745635, 13.391609], [6.516781, 4.549836, 19.545182], [7.893154, 6.140339, 17.756524], [8.582388, 4.149814, 17.312787], [7.892268, 6.140412, 15.607086], [8.581711, 4.149363, 15.166078], [6.512256, 4.55301, 13.372561], [9.270913, 2.16063, 19.546448], [10.651392, 3.752597, 17.756715], [1.688566, 1.761751, 17.314304], [10.650578, 3.750865, 15.608193], [1.688706, 1.761761, 15.165054], [9.26246, 2.162576, 13.379546], [3.066063, 3.354455, 19.545745], [4.447207, 4.944851, 17.757245], [5.134777, 2.955276, 17.314911], [4.446675, 4.943916, 15.60722], [5.135506, 2.95527, 15.164178], [3.062764, 3.346443, 13.378901], [5.826062, 0.963888, 19.545859], [7.202828, 2.558321, 17.758446], [7.893032, 0.569359, 17.313245], [7.201314, 2.558477, 15.60879], [7.892256, 0.568876, 15.162924], [5.829098, 0.967283, 13.369852], [7.201951, 8.127551, 19.545596], [3.756384, 1.363442, 17.757518], [9.272318, 7.731781, 17.313131], [3.757699, 1.363161, 15.608159], [9.272337, 7.732252, 15.164623], [7.204415, 8.132987, 13.370388], [13.407523, 6.936034, 19.545269], [0.308543, 0.16969, 17.757067], [5.82388, 6.537779, 17.313048], [0.309754, 0.169546, 15.60587], [5.824061, 6.537347, 15.162568], [13.411858, 6.929394, 13.371223]]}}, "notes_on_the_results": {"warnings": ["One barrier is too near zero for this method to settle the type of alignment."]}, "run_times": ["r²SCAN+rVV10 relaxation of a free sheet in VASP, on 9×9 k-points, 2 runs (3 to 6 atoms): 599 to 1,118 s each on 16 vCPUs (AMD EPYC).", "r²SCAN and HSE06 bands of a free sheet in VASP, on 12×12 k-points (3 atoms): 145 s on 16 vCPUs (Intel Xeon).", "r²SCAN bands of a free sheet with spin–orbit coupling in VASP, on 24×24 k-points (3 atoms): 318 s on 16 vCPUs (Intel Xeon).", "r²SCAN and HSE06 bands of a free sheet in VASP, on 18×18 k-points (6 atoms): 616 s on 16 vCPUs (AMD EPYC).", "r²SCAN bands of a free sheet with spin–orbit coupling in VASP, on 36×36 k-points (6 atoms): 454 s on 16 vCPUs (AMD EPYC).", "r²SCAN+rVV10 search for the stack's spacing in VASP, on 3×3 k-points (63 atoms): 1,680 s on 16 vCPUs (Intel Xeon).", "r²SCAN+rVV10 relaxation of the stack in VASP, on 3×3 k-points (63 atoms): 3,724 s on 16 vCPUs (Intel Xeon).", "r²SCAN+rVV10 energy and dipole of the stack in VASP, on 3×3 k-points (63 atoms): 1,023 s on 16 vCPUs (AMD EPYC).", "r²SCAN+rVV10 energy and dipole of the stack's lower sheet in VASP, on 3×3 k-points (21 atoms): 887 s on 16 vCPUs (Intel Xeon).", "r²SCAN+rVV10 energy and dipole of the stack's upper sheet in VASP, on 3×3 k-points (42 atoms): 956 s on 16 vCPUs (AMD EPYC)."]}